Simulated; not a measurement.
{"formula": "CdZn3S4", "space_group": "P-43m", "property": "electronic permittivity and Born charges", "method": {"name": "HSE06 perturbation theory, with the ions held, on the structure from r²SCAN", "program": "dft", "known_error": "In our tests of HSE06 on 19 crystals without moments, the electronic permittivity was typically 2% from the measured one, and at worst 35% too low."}, "notes": ["The indices and the reflectance, at normal incidence, hold well below the gap and above the vibrations, and the polarisability is by Clausius and Mossotti's relation.", "Tensors have x along a and y in the plane of a and b, and a Born tensor is that of the atom at its site's listed position, with a row for each direction of the field.", "The structure's stability wasn't tested in HSE06.", "The remaining notes are on the crystal's structure and ground state.", "The gap in r²SCAN is typically 20 to 30% too narrow, by our tests."], "structure": {"cell": {"a": 5.511}, "sites": [["Cd", "1a", 0, 0, 0], ["Zn", "3c", 0, 0.5, 0.5], ["S", "4e", 0.2625, 0.2625, 0.2625]], "relaxed_in": "r²SCAN", "starting_structure": "a calculated one from the Materials Project"}, "values": {"electronic_permittivity": 5.17, "refractive_index": 2.27, "principal_refractive_indices": [2.273, 2.273, 2.273], "birefringence": 0.0, "reflectance_below_the_gap": 0.151, "electronic_polarisability_Å3_per_formula_unit": 23.2, "electronic_permittivity_tensor": [[5.17, 0, 0], [0, 5.17, 0], [0, 0, 5.17]], "born_charges_e": [{"site": "Cd", "mean": 2.1}, {"site": "Zn", "mean": 2.06, "tensor": [[2.22, 0, 0], [0, 1.97, 0], [0, 0, 1.97]]}, {"site": "S", "mean": -2.07, "tensor": [[-2.07, 0.05, 0.05], [0.05, -2.07, 0.05], [0.05, 0.05, -2.07]]}]}, "ground_state": {"method": "r²SCAN", "program": "dft", "energy_above_hull_meV_per_atom": 18, "magnetic_order": "none"}, "run_times": {"this_property": ["HSE06 single point (8 atoms, 32 k-points): 8 s on 16 vCPUs (AMD EPYC).", "HSE06 DFPT permittivity and Born charges with their ground state (8 atoms, 32 k-points, 32-point k-mesh for the field's response in a reduced basis, 3×3×3 k-mesh for the exact exchange in that response): 4.0 min on 16 vCPUs (AMD EPYC).", "Together these used 66 vCPU-minutes."]}}